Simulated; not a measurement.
{"formula": "ScNiRhPt", "space_group": "Pmmm", "property": "orbital make-up of the electronic states", "method": {"name": "r²SCAN, with Löwdin's projections of the states", "program": "our DFT code", "known_error": "In our tests on 61 crystals, our DFT code and VASP agreed within 0.05 eV on a centre and 1 point on a share nine times in ten, but another choice of orbitals often changes a share by 10 to 60% of itself, and typically moves a centre by 0.1 eV, or by 0.3 for an early metal's d and 0.7 for a metal's p."}, "notes": ["Our DFT code projects the states on free atoms' orbitals, made orthogonal by Löwdin's method, and our own script averages over energy, so counts and shares are approximate.", "A shell's centre is the mean energy of the middle 80% of its filled states, over all its element's atoms, and its marks are the means around their 10% and 90% points. Its count includes its share of the bonds, so a formally empty shell has one too.", "Energies are from the Fermi level, and states are counted down to −12 eV, or −17 for Sc 3d. A shell may have gaps between its marks, so its centre is a mean and needn't be a level. Weight in a distant band can pull a mark far out, and the centre too.", "Densities of states are of both spins, and are converged to about 5%, except beside narrow peaks and in dips. Those at the Fermi level are averaged over about 0.1 eV, so beside a steep edge they take in its tail.", "The rest of the states lies in shells that aren't named, such as most elements' outer s, or in no orbital, as between the atoms. Most metals' empty p shells aren't projected on, so their neighbours' counts and shares take in part of that weight.", "The d shell of Sc is wide enough to take in part of the neighbours' states, so its weight in the filled states and at the Fermi level can be too high.", "These states are calculated without spin–orbit coupling, which would split Pt 5d.", "The remaining notes are on the crystal's structure and ground state.", "r²SCAN can give a metal moments that are too large, or that the real one lacks, and can choose the wrong order."], "structure": {"cell": {"a": 3.734, "b": 3.877, "c": 3.995}, "sites": [["Sc", "1a", 0, 0, 0], ["Ni", "1g", 0, 0.5, 0.5], ["Rh", "1f", 0.5, 0.5, 0], ["Pt", "1d", 0.5, 0, 0.5]], "relaxed_in": "r²SCAN", "starting_structure": "a calculated one from the Alexandria database"}, "values": {"filled_shells": {"Sc 3d": {"electrons_per_atom": 1.9, "centre_eV": -2.71, "lower_mark_eV": -5.0, "upper_mark_eV": -0.5}, "Ni 3d": {"electrons_per_atom": 8.8, "centre_eV": -1.73, "lower_mark_eV": -3.7, "upper_mark_eV": -0.6}, "Rh 4d": {"electrons_per_atom": 8.4, "centre_eV": -2.34, "lower_mark_eV": -4.6, "upper_mark_eV": -0.7}, "Pt 5d": {"electrons_per_atom": 9.0, "centre_eV": -3.55, "lower_mark_eV": -4.9, "upper_mark_eV": -1.2}}, "states_at_the_fermi_level_per_eV_per_atom": 0.64, "mean_states_per_eV_per_atom_in_ranges_from_the_fermi_level": {"−1.5 to 0 eV": 1.46, "−0.3 to 0 eV": 0.81, "0 to 0.3 eV": 0.57, "0 to 1.5 eV": 0.34}, "shares_at_the_fermi_level_percent": {"Ni 3d": 27, "Rh 4d": 24, "Sc 3d": 15, "Pt 5d": 11, "the rest": 23}, "states_at_the_fermi_level_per_eV_per_atom_of_its_element": {"Sc 3d": 0.39, "Ni 3d": 0.69, "Rh 4d": 0.62, "Pt 5d": 0.27}}, "ground_state": {"method": "r²SCAN", "program": "our DFT code", "energy_above_hull_meV_per_atom": 4, "magnetic_order": "ferromagnetic"}, "notes_on_the_results": {"notes": ["Within 1.5 eV of the Fermi level the density of states, per eV and atom and averaged over about 0.1 eV, is highest (2.12) at the lower end of that range. Within 1.5 eV of the Fermi level it is lowest (0.089) at +1.30 eV."]}, "run_times": {"this_property": ["Our DFT code, r²SCAN single point with density of states (4 atoms, 810 k-points, 5,202-point k-mesh for the density of states, spin-polarised): 29 s on 16 vCPUs (AMD EPYC)."]}}